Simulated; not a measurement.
{"formula": "KI", "space_group": "Fm-3m", "property": "sound speeds, the Debye temperature, and rough estimates of the thermal conductivity", "method": {"name": "Christoffel's equation for sound, starting from the crystal as relaxed in revPBE+D3", "program": "dft", "run_in": "revPBE+D3", "by_quantity": ["Debye temperature, longitudinal speed of sound, transverse speed of sound: revPBE+D3, from the elastic constants"], "in_general": "The elastic constants, from strained cells in the ground state's own method, give the speeds and the Debye temperature. Cahill's model gives the conductivity of a glass, and Slack's formula a rough one for the crystal, with no scattering calculated and the anharmonicity guessed from Poisson's ratio. In our test on 51 measured crystals, with r²SCAN's elastic constants, Slack's was typically off by a factor of 2.6, either way. The ground state's own program gives the stresses. Our own scripts fit the elastic constants to them, and apply the published formulas."}, "structure": {"cell": {"a": 7.038}, "sites": [["K", "4a", 0, 0, 0], ["I", "4b", 0.5, 0.5, 0.5]], "relaxed_in": "revPBE+D3", "starting_structure": "a measured one from the Crystallography Open Database"}, "values": {"longitudinal_sound_speed_of_a_polycrystal_in_km/s": 2.53, "shear_sound_speed_of_a_polycrystal_in_km/s": 1.39, "Debye_mean_of_the_sound_speeds_in_km/s": 1.43, "highest_sound_speed_in_any_direction_in_km/s": 3.22, "lowest_sound_speed_in_any_direction_in_km/s": 0.96, "acoustic_impedance_of_a_polycrystal_in_MRayl": 8.0, "Debye_temperature_from_the_elastic_constants_in_K": 121, "least_lattice_thermal_conductivity_at_300_K_by_Cahill's_model_in_W/(m_K)": 0.24, "lattice_thermal_conductivity_at_300_K_by_Slack's_formula_in_W/(m_K)": 1.2}, "notes_on_the_results": {"notes": ["Sound, from the elastic constants by the DFT code's revPBE+D3: in a polycrystal 2.53 km/s lengthwise and 1.39 in shear, from a bulk modulus of 12.1 GPa, a shear modulus of 6.1 GPa and a density of 3.16 g/cm³. Its acoustic impedance is 8.0 MRayl.", "The three waves' speeds in km/s are 3.22, 0.96 and 0.96 along a. Over all directions they range from 0.96 to 3.22.", "Debye temperature: 121 K, from a mean speed of 1.43 km/s, which is over the single crystal's directions and weights the slowest waves most.", "Cahill's model gives 0.24 W/(m K) at 300 K for the conductivity that its lattice would have as a glass, which is roughly the least that it could have.", "Slack's formula gives 1.2 W/(m K) at 300 K, for 2 atoms in the primitive cell and a Grüneisen parameter of 1.67, which is only guessed from Poisson's ratio, 0.28. No scattering of phonons was calculated."]}, "run_times": {"this_calculation": ["revPBE+D3 relaxation in a fixed cell for the elastic constants, 2 runs (2 atoms, 6×6×6 k-mesh, 1 step): 2 to 3 s each on 4 vCPUs (Intel Xeon)."]}}